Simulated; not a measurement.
{"formula": "Pb2Se5", "space_group": "P1", "property": "Seebeck coefficient against doping and temperature", "of": {"carriers": "holes"}, "method": {"name": "Boltzmann equation at a constant relaxation time, on r²SCAN's bands with spin–orbit coupling and without rVV10", "program": "The DFT code and BoltzTraP2 26.3.1", "known_error": "In our tests on 18 doped crystals with gaps under 1 eV in r²SCAN, it missed 76 measured coefficients by 24 μV/K in the median, and nine in ten by under 100."}, "notes": ["BoltzTraP2 interpolated the bands from 636 k-points that symmetry leaves distinct, and misses further points near the edges by about 3 meV.", "Each mass is that of one parabolic band with as many holes and the same conductivity or Seebeck coefficient. Those are of the holes alone, and count the undoped crystal's own among them.", "The values without an axis are for grains of all orientations side by side. In so low a symmetry the axes are the conductivity's principal ones, which are found anew at each doping and temperature.", "While one sign of carrier conducts, the coefficient depends on how the relaxation time changes with energy, and not on its length. The second set of values has scattering in proportion to the density of states, which in doped crystals missed measurements by more, nearly always falling short, and sometimes had the wrong sign.", "Doping only moves the Fermi level in the static crystal's bands, which is crude at 10²¹ per cm³. Phonon drag and polarons are left out, and whether the crystal can be so doped or so heated isn't calculated.", "The remaining notes are on the crystal's structure and ground state.", "The ground state's two gaps alone don't show whether spin–orbit coupling has inverted the bands.", "Without spin–orbit coupling, the gap in r²SCAN+rVV10 of a compound of Pb, Bi or Po can be far wider than the real one, as it is in PbTe and Bi₂Te₃."], "caution": "Some of these results are doubtful; see the notes after them.", "values": {"net_doping_per_cm3": [1e+18, 1e+19, 1e+20, 1e+21], "seebeck_coefficient_microvolt_per_K": {"300 K": [367, 251, 104, 62], "600 K": [-128, 73, 205, 101], "900 K": [-124, -90, 160, 129]}, "seebeck_coefficient_with_scattering_by_density_of_states_microvolt_per_K": {"300 K": [334, 188, 39, 25], "600 K": [-7, 113, 97, 37], "900 K": [-82, -57, 80, 53]}, "seebeck_coefficient_by_axis_microvolt_per_K": {"best conducting": {"300 K": [373, 260, 114, 64], "600 K": [-249, 16, 218, 104], "900 K": [-222, -192, 172, 131]}, "second": {"300 K": [409, 236, 75, 71], "600 K": [101, 248, 155, 112], "900 K": [156, 160, 123, 142]}, "third": {"300 K": [172, 268, 141, 36], "600 K": [198, 52, 246, 67], "900 K": [137, 156, 160, 104]}}, "conductivity_over_relaxation_time_1e18_per_ohm_m_s": {"300 K": [0.057, 0.51, 4.5, 31], "600 K": [0.83, 0.84, 3.9, 29], "900 K": [3.5, 3.4, 4.3, 27]}, "conductivity_over_relaxation_time_by_axis_1e18_per_ohm_m_s": {"best conducting": {"300 K": [0.091, 0.82, 7.9, 63], "600 K": [1.7, 1.5, 7.3, 60], "900 K": [7.8, 7.2, 8.1, 55]}, "second": {"300 K": [0.063, 0.58, 4.3, 18], "600 K": [0.39, 0.56, 3.1, 17], "900 K": [1.7, 1.8, 2.7, 16]}, "third": {"300 K": [0.016, 0.12, 1.2, 12], "600 K": [0.36, 0.45, 1.5, 11], "900 K": [1.1, 1.1, 2.3, 11]}}, "undoped_seebeck_coefficient_microvolt_per_K": {"300 K": -180, "600 K": -151, "900 K": -128}, "undoped_seebeck_coefficient_with_scattering_by_density_of_states_microvolt_per_K": {"300 K": 3, "600 K": -24, "900 K": -85}, "undoped_seebeck_coefficient_by_axis_microvolt_per_K": {"best conducting": {"300 K": -360, "600 K": -270, "900 K": -225}, "second": {"300 K": 318, "600 K": 94, "900 K": 155}, "third": {"300 K": -9, "600 K": 188, "900 K": 135}}, "undoped_conductivity_over_relaxation_time_1e18_per_ohm_m_s": {"300 K": 0.027, "600 K": 0.84, "900 K": 3.5}, "undoped_conductivity_over_relaxation_time_by_axis_1e18_per_ohm_m_s": {"best conducting": {"300 K": 0.055, "600 K": 1.8, "900 K": 7.9}, "second": {"300 K": 0.016, "600 K": 0.39, "900 K": 1.7}, "third": {"300 K": 0.012, "600 K": 0.35, "900 K": 1.1}}, "undoped_carriers_of_each_sign_per_cm3": {"300 K": 2e+17, "600 K": 6.9e+18, "900 K": 3.3e+19}, "fermi_level_below_the_valence_band_top_eV": {"300 K": [-0.06, 0.0, 0.1, 0.28], "600 K": [-0.09, -0.06, 0.06, 0.26], "900 K": [-0.1, -0.09, 0.0, 0.24]}, "conductivity_mass_in_electron_masses": {"300 K": [0.55, 0.56, 0.63, 0.9], "600 K": [0.66, 0.67, 0.72, 0.96], "900 K": [0.81, 0.81, 0.84, 1.0]}, "seebeck_mass_in_electron_masses": {"300 K": [0.68, 0.69, 0.81, 2.1], "600 K": [0.97, 0.98, 1.1, 1.8], "900 K": [1.3, 1.3, 1.4, 1.7]}, "highest_power_factor_over_relaxation_time_1e10_W_per_m_K2_s": {"300 K": 12, "600 K": 31, "900 K": 46}, "doping_at_that_power_factor_per_cm3": {"300 K": 8e+20, "600 K": 7e+20, "900 K": 9e+20}, "seebeck_coefficient_at_that_power_factor_microvolt_per_K": {"300 K": 69, "600 K": 116, "900 K": 139}, "with_a_coefficient_of_at_least_100_microvolt_per_K": {"highest_power_factor_over_relaxation_time_1e10_W_per_m_K2_s": {"300 K": 5.0}, "doping_at_that_power_factor_per_cm3": {"300 K": 1e+20}, "seebeck_coefficient_at_that_power_factor_microvolt_per_K": {"300 K": 100}}, "gap_of_these_bands_eV": 0.22}, "structure": {"cell": {"a": 5.412, "b": 6.06, "c": 6.213, "alpha": 95.35, "beta": 94.67, "gamma": 106.42}, "sites": [["Pb", "1a", 0, 0, 0], ["Pb", "1a", 0.2205, 0.483, 0.4666], ["Se", "1a", -0.0156, -0.0627, 0.4948], ["Se", "1a", 0.1411, 0.5626, 0.99], ["Se", "1a", 0.5566, 0.5569, 0.8929], ["Se", "1a", 0.5732, 0.246, 0.2475], ["Se", "1a", 0.5778, 1.0054, 0.5402]], "relaxed_in": "r²SCAN+rVV10", "starting_structure": "a calculated one from the Alexandria database"}, "ground_state": {"method": "r²SCAN+rVV10", "program": "dft", "energy_above_hull_meV_per_atom": 88, "magnetic_order": "none"}, "notes_on_the_results": {"notes": ["The undoped crystal's own electrons and holes change the coefficient by 10 μV/K or more up to 10¹⁸ per cm³ at 300 K, up to 10¹⁹ at 600 K and up to 10²⁰ at 900 K, and the second set's often at heavier doping and lower temperature too. Those values, of which some even have their sign reversed, hang on the gap, and on giving electrons and holes the same relaxation time. r²SCAN usually makes a gap too narrow. HSE06 gives these bands a gap of 0.59 eV.", "The bands have a gap of 0.22 eV, against a gap of 0.29 eV without spin–orbit coupling.", "Within 0.3 eV of their top, the valence bands have maxima at the zone-boundary point k = (0, 0, 0.5) (one valley), at a point near k = (0.14, −0.22, 0.18) (2 valleys, in one spin–orbit branch, 0.18 eV lower), at a point near k = (−0.35, 0.4, 0.15) (2 valleys, in one spin–orbit branch, 0.21 eV lower) and at a point near k = (−0.35, 0.4, 0.13) (2 valleys, in one spin–orbit branch, 0.24 eV lower). Here k is in the reciprocal axes of the conventional cell. Valleys with a barrier of under 15 meV between them count as one. Where the coupling parts the spins, a valley that is named for a point may lie beside it.", "The undoped values hang on the gap, and the coefficient above all on the assumption that electrons and holes have the same relaxation time. At 300 K the two sets disagree even in its sign, so the bands alone don't settle it.", "The highest power factor is sought among the dopings of 10¹⁷ to 10²¹ per cm³ that give the coefficient the carriers' own sign, and leave the Fermi level within 0.5 eV of the gap. At 300 K its coefficient is under 100 μV/K in size, so the carriers' own conduction of heat would leave a poor thermoelectric.", "The remaining notes are on the crystal's structure and ground state.", "The crystal's relaxation moved far from the starting structure."]}, "run_times": {"this_property": ["r²SCAN single point, 2 runs (7 atoms): 18 s (48 k-points) and 59 s (210 k-points) on 4 vCPUs (AMD EPYC).", "r²SCAN single point with band energies (7 atoms, 120 k-points, bands at 356 k-points): 15 s on 16 vCPUs (AMD EPYC).", "r²SCAN single point with band energies, 2 runs (7 atoms, 120 k-points): 31 s (bands at 30 k-points) and 49 s (bands at 75 k-points) on 4 vCPUs (AMD EPYC).", "r²SCAN+SOC single point with band energies, 3 runs (7 atoms, 112 k-points): from 24 s (bands at 106 k-points) to 2.1 min (bands at 307 k-points) on 16 vCPUs, summing to 3.5 min.", "BoltzTraP2, band interpolation and Boltzmann transport (7 atoms, 14 bands, 636 irreducible k-points): 13 s on 4 vCPUs (AMD EPYC).", "BoltzTraP2, band interpolation and search for valleys (7 atoms, 14 bands, 636 irreducible k-points): 8 s on 4 vCPUs (AMD EPYC).", "Together these used 71 vCPU-minutes."]}}